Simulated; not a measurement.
{"formula": "LiMnGaF6", "space_group": "P-31c", "property": "magnetocrystalline anisotropy and orbital moments", "method": {"name": "r²SCAN with spin–orbit coupling, by second variation with a local stand-in for r²SCAN's exchange–correlation kernel in the spins' response", "program": "dft", "known_error": "On insulators with first-row d³ or high-spin d⁵ ions in our tests, it missed the measured anisotropy by up to 0.35 meV per magnetic atom."}, "notes": ["These values belong to the calculated collinear order, which may well not be the real one, and another order would have others.", "In the calculated order, spins are opposed in all of the Mn–Mn pairs at 4.60 Å and in none at 5.00 Å. The real crystal's pattern can be another.", "Spin–orbit coupling is added to the collinear state by second variation. In r²SCAN the spin moments within atomic spheres are Mn ±4.30 μB. This calculation leaves out the U, so its moments and gap differ from the ground state's. Without spin–orbit coupling, and on a rough k-mesh, the gap is about 3.7 eV.", "The finest k-mesh has 384 points, with 116 empty bands and a smearing of 0.05 eV.", "The anisotropy is for 0 K, and includes the dipolar energy.", "The remaining notes are on the crystal's structure and ground state.", "In our tests on five chlorides and bromides, the gap in r²SCAN with a U was up to 1.5 eV too narrow. We have tested no fluoride, whose gap may be several eV too narrow.", "r²SCAN+U can choose the wrong magnetic order, or give one to a crystal that really has none."], "caution": "Some of these results are doubtful; see the notes after them.", "structure": {"cell": {"a": 5.002, "c": 9.203}, "sites": [["Li", "2c", "1/3", "2/3", 0.25], ["Mn", "2b", 0, 0, 0], ["Ga", "2d", "2/3", "1/3", 0.25], ["F", "12i", 0.0158, 0.3561, 0.6352]], "relaxed_in": "r²SCAN+U (U = 1.7 eV on Mn)", "starting_structure": "a calculated one from the Alexandria database"}, "values": {"anisotropy_constant_MJ_per_m3": -0.16, "anisotropy_energy_meV_per_magnetic_atom": -0.098, "easy_plane_at_right_angles_to": "c", "direction_is_clear_of_the_known_error": false}, "ground_state": {"method": "r²SCAN+U", "program": "dft", "energy_above_hull_meV_per_atom": 0, "magnetic_order": "antiferromagnetic"}, "notes_on_the_results": {"notes": ["The spins come out lying in the plane at right angles to c. Along c they cost 0.098 meV per magnetic atom more, so K = −0.158 MJ/m³. In our tests on insulators semilocal functionals have missed by as much as this K, so which direction is easiest is in some doubt.", "In meV per magnetic atom, the energy along [1 −1 0] less that along c is made of −0.005 from spin–orbit coupling in second variation and −0.093 from the dipolar fields of every atom's moment, an anion's too (without a sample's shape). Half the change in each element's spin–orbit energy is Li +0.000, Mn −0.002, Ga −0.001, F −0.002. That splits what two elements cause together equally between them, and would add up to the first part if second order were exact.", "Orbital moments within atomic spheres are all under 0.002 μB."]}, "run_times": {"this_property": ["r²SCAN single point with force-theorem magnetic anisotropy (18 atoms, 48 k-points, spin-polarised): 70 s on 4 vCPUs (Intel Xeon).", "r²SCAN single point with force-theorem magnetic anisotropy (18 atoms, 48 k-points, 384-point k-mesh for the non-self-consistent bands, spin-polarised): 37 s on 16 vCPUs (Intel Xeon).", "pymatgen, Ewald sums of magnetic dipoles: 1 s on 4 vCPUs (AMD EPYC).", "Together these used 15 vCPU-minutes."]}}